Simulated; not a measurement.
{"formula": "C9H14N2O2S", "space_group": "P-1", "property": "electric field gradients and quadrupole couplings", "method": {"name": "r²SCAN+rVV10", "program": "dft", "known_error": "In our tests on 74 crystals, 83 quadrupole couplings of various elements lay typically 10% from the measured ones, and within 25% four times in five, though small ones can be far off."}, "notes": ["The gradients are for atoms at rest. Vzz is the tensor's principal value of largest size. A coupling is the size of eQVzz/h, for the isotope's tabulated quadrupole moment Q (Stone, IAEA, INDC(NDS)-0833, 2021). A site's number counts its element's sites in the structure's order.", "Our tests had no ²H, and no ¹⁴N in a molecule. Where water or a CH₃, NH₃ or NH₄ group turns, a measured coupling is an average, and can be far smaller.", "The remaining notes are on the crystal's structure and ground state.", "In a crystal of molecules, the gap in r²SCAN+rVV10 was typically 35 to 45% narrower than by G₀W₀ in our tests."], "caution": "Some of these results are doubtful; see the notes after them.", "structure": {"cell": {"a": 7.228, "b": 7.491, "c": 10.176, "alpha": 87.11, "beta": 70.86, "gamma": 72.56}, "sites": [["C", "2i", 0.0572, 0.2837, 0.3964], ["C", "2i", 0.1028, 0.1019, 0.8418], ["C", "2i", 0.1401, 0.7219, 0.5663], ["C", "2i", 0.1699, 0.6055, 0.7881], ["C", "2i", 0.1685, 0.3198, 0.2486], ["C", "2i", 0.1808, 0.2497, 0.4874], ["C", "2i", 0.2274, 0.1468, 0.7011], ["C", "2i", 0.2662, 0.7711, 0.4296], ["C", "2i", 0.3252, 0.1425, 0.1658], ["H", "2i", 0.0326, 0.7802, 0.1096], ["H", "2i", 0.0532, 0.9799, 0.8349], ["H", "2i", 0.0811, 0.4541, 0.0818], ["H", "2i", 0.1781, 0.8941, 0.3914], ["H", "2i", 0.1968, 0.0699, 0.9098], ["H", "2i", 0.2509, 0.0371, 0.1604], ["H", "2i", 0.2509, 0.4206, 0.2493], ["H", "2i", 0.2851, 0.2632, 0.7089], ["H", "2i", 0.3179, 0.6569, 0.3508], ["H", "2i", 0.3582, 0.027, 0.6481], ["H", "2i", 0.3903, 0.6825, 0.6337], ["H", "2i", 0.4019, 0.1765, 0.0602], ["H", "2i", 0.4017, 0.7957, 0.4402], ["H", "2i", 0.4414, 0.0843, 0.2154], ["O", "2i", 0.0953, 0.198, 0.6156], ["O", "2i", 0.3554, 0.2646, 0.4494], ["N", "2i", 0.0201, 0.4048, 0.1768], ["N", "2i", 0.2436, 0.6762, 0.6615], ["S", "2i", 0.3225, 0.5313, 0.8869]], "relaxed_in": "r²SCAN+rVV10", "starting_structure": "a measured one from the Crystallography Open Database"}, "values": {"sites": {"C1": {"Vzz_1e21_V_per_m2": 0.49, "asymmetry": 0.49}, "C2": {"Vzz_1e21_V_per_m2": 0.71, "asymmetry": 0.47}, "C3": {"Vzz_1e21_V_per_m2": -3.39, "asymmetry": 0.73}, "C4": {"Vzz_1e21_V_per_m2": 2.54, "asymmetry": 0.68}, "C5": {"Vzz_1e21_V_per_m2": 3.1, "asymmetry": 0.44}, "C6": {"Vzz_1e21_V_per_m2": -3.17, "asymmetry": 0.82}, "C7": {"Vzz_1e21_V_per_m2": 4.99, "asymmetry": 0.09}, "C8": {"Vzz_1e21_V_per_m2": 1.45, "asymmetry": 0.44}, "C9": {"Vzz_1e21_V_per_m2": 0.83, "asymmetry": 0.17}, "H1": {"Vzz_1e21_V_per_m2": 2.74, "asymmetry": 0.03, "isotope": "2H", "quadrupole_coupling_size_MHz": 0.189, "highest_NQR_line_MHz": 0.143}, "H2": {"Vzz_1e21_V_per_m2": 2.87, "asymmetry": 0.03, "isotope": "2H", "quadrupole_coupling_size_MHz": 0.198, "highest_NQR_line_MHz": 0.15}, "H3": {"Vzz_1e21_V_per_m2": 3.01, "asymmetry": 0.19, "isotope": "2H", "quadrupole_coupling_size_MHz": 0.208, "highest_NQR_line_MHz": 0.166}, "H4": {"Vzz_1e21_V_per_m2": 2.84, "asymmetry": 0.04, "isotope": "2H", "quadrupole_coupling_size_MHz": 0.196, "highest_NQR_line_MHz": 0.149}, "H5": {"Vzz_1e21_V_per_m2": 2.82, "asymmetry": 0.04, "isotope": "2H", "quadrupole_coupling_size_MHz": 0.195, "highest_NQR_line_MHz": 0.148}, "H6": {"Vzz_1e21_V_per_m2": 2.79, "asymmetry": 0.03, "isotope": "2H", "quadrupole_coupling_size_MHz": 0.193, "highest_NQR_line_MHz": 0.146}, "H7": {"Vzz_1e21_V_per_m2": 2.61, "asymmetry": 0.04, "isotope": "2H", "quadrupole_coupling_size_MHz": 0.18, "highest_NQR_line_MHz": 0.137}, "H8": {"Vzz_1e21_V_per_m2": 2.7, "asymmetry": 0.07, "isotope": "2H", "quadrupole_coupling_size_MHz": 0.187, "highest_NQR_line_MHz": 0.143}, "H9": {"Vzz_1e21_V_per_m2": 2.73, "asymmetry": 0.03, "isotope": "2H", "quadrupole_coupling_size_MHz": 0.189, "highest_NQR_line_MHz": 0.143}, "H10": {"Vzz_1e21_V_per_m2": 2.62, "asymmetry": 0.08, "isotope": "2H", "quadrupole_coupling_size_MHz": 0.181, "highest_NQR_line_MHz": 0.139}, "H11": {"Vzz_1e21_V_per_m2": 3.11, "asymmetry": 0.19, "isotope": "2H", "quadrupole_coupling_size_MHz": 0.215, "highest_NQR_line_MHz": 0.172}, "H12": {"Vzz_1e21_V_per_m2": 2.77, "asymmetry": 0.04, "isotope": "2H", "quadrupole_coupling_size_MHz": 0.191, "highest_NQR_line_MHz": 0.145}, "H13": {"Vzz_1e21_V_per_m2": 2.72, "asymmetry": 0.07, "isotope": "2H", "quadrupole_coupling_size_MHz": 0.188, "highest_NQR_line_MHz": 0.144}, "H14": {"Vzz_1e21_V_per_m2": 2.86, "asymmetry": 0.02, "isotope": "2H", "quadrupole_coupling_size_MHz": 0.197, "highest_NQR_line_MHz": 0.149}, "O1": {"Vzz_1e21_V_per_m2": 15.6, "asymmetry": 0.38, "isotope": "17O", "quadrupole_coupling_size_MHz": 9.67, "highest_NQR_line_MHz": 2.82}, "O2": {"Vzz_1e21_V_per_m2": -14.5, "asymmetry": 0.29, "isotope": "17O", "quadrupole_coupling_size_MHz": 8.96, "highest_NQR_line_MHz": 2.64}, "N1": {"Vzz_1e21_V_per_m2": -7.11, "asymmetry": 0.39, "Vzz_axis": "at 86° to the line to its nearest atom, an H", "isotope": "14N", "quadrupole_coupling_size_MHz": 3.51, "highest_NQR_line_MHz": 2.98}, "N2": {"Vzz_1e21_V_per_m2": -6.84, "asymmetry": 0.39, "Vzz_axis": "at 88° to the line to its nearest atom, an H", "isotope": "14N", "quadrupole_coupling_size_MHz": 3.38, "highest_NQR_line_MHz": 2.87}, "S": {"Vzz_1e21_V_per_m2": 20.9, "asymmetry": 0.6, "isotope": "33S", "quadrupole_coupling_size_MHz": 35.1, "highest_NQR_line_MHz": 18.6}}}, "ground_state": {"method": "r²SCAN+rVV10", "program": "dft", "energy_above_hull_meV_per_atom": 143, "magnetic_order": "none"}, "notes_on_the_results": {"notes": ["By Löwdin's projections, N1's p orbital along the axis of Vzz holds 1.57 electrons, and the two across it 1.24 each on average; N2's p orbital along the axis of Vzz holds 1.57 electrons, and the two across it 1.24 each on average. These counts move charge from anions to cations, so they compare only between sites with like neighbours, and to about 0.03 electron. In our tests such counts followed large changes of a gradient, but not always those of about 10%.", "Where the asymmetry is near 1, Vzz's sign and axis say little.", "The remaining notes are on the crystal's structure and ground state.", "Its volume ends 5% smaller than in the measured structure from which it began. The calculation leaves out thermal and zero-point expansion."]}, "run_times": {"this_property": ["r²SCAN+rVV10 single point with electric field gradients (56 atoms, 80 k-points): 20 s on 16 vCPUs (AMD EPYC).", "r²SCAN+rVV10 single point (56 atoms, 80 k-points): 42 s on 16 vCPUs (Intel Xeon).", "Together these used 17 vCPU-minutes."]}}